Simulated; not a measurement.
{"material": "amorphous Ge₂₂Te₇₈ oxide", "nominal_atomic_percent": {"Ge": 7.33, "O": 66.67, "Te": 26.0}, "how_its_cells_were_made": "The learned potential PET-MAD-S 1.6 cooled 6 melts of about 100 atoms (starting temperature 2800 to 3100 K) at 61 to 67 K/ps, with its pressure corrected to DFT's, to 45% of their starting temperature, and then to 300 K in a few ps. VASP, in r²SCAN+rVV10 without spin, then relaxed each glass's atoms and volume at 0 K. Springs kept the hot anions from pairing. So fast a quench leaves more disorder than a real glass has, and the composition may really crystallise or unmix.", "cell": "Number 5 of 6. One cell's values scatter about the glass's.", "atoms_in_the_cell": {"Ge": 8, "O": 68, "Te": 26}, "structure": {"method": "A learned potential's quench, last relaxed in r²SCAN+rVV10 by our DFT code.", "cubic_cell_side_angstrom": 11.57, "positions_angstrom": {"Ge": [[7.92, 8.23, 2.17], [9.82, 4.56, 8.1], [1.53, 2.39, 9.63], [3.33, 0.55, 11.43], [2.67, 0.69, 3.02], [6.3, 5.94, 3.62], [1.41, 9.42, 10.8], [2.42, 9.14, 3.5]], "O": [[3.82, 5.65, 4.41], [2.4, 3.38, 8.27], [10.27, 0.73, 0.94], [4.8, 5.12, 8.99], [7.75, 6.69, 3.0], [0.04, 1.95, 10.52], [3.16, 1.33, 1.43], [8.07, 2.21, 5.35], [3.63, 4.28, 0.78], [4.26, 9.32, 3.46], [2.63, 10.39, 7.51], [10.54, 5.74, 2.53], [1.33, 5.05, 3.68], [9.22, 10.09, 11.15], [9.21, 3.25, 1.87], [5.67, 7.31, 4.53], [1.4, 1.83, 3.36], [2.04, 11.01, 11.11], [5.36, 11.47, 2.14], [6.39, 7.84, 8.26], [2.0, 10.68, 2.73], [1.9, 5.64, 6.23], [2.44, 8.03, 2.09], [1.77, 6.16, 0.53], [9.67, 8.55, 2.31], [2.51, 7.74, 7.83], [4.22, 4.04, 6.51], [6.71, 9.79, 10.05], [7.87, 5.52, 0.08], [10.3, 1.16, 3.65], [10.14, 6.95, 0.09], [10.46, 1.43, 6.54], [9.15, 9.56, 8.31], [4.88, 9.06, 6.27], [7.36, 8.26, 0.51], [3.9, 0.41, 4.27], [4.63, 9.16, 0.67], [4.1, 1.19, 7.48], [7.07, 9.56, 2.94], [6.66, 3.63, 7.19], [0.59, 8.83, 3.82], [10.59, 3.66, 4.5], [8.8, 5.58, 7.0], [1.47, 4.05, 10.5], [6.75, 10.52, 7.37], [0.43, 11.28, 5.15], [9.06, 3.01, 8.07], [4.93, 11.56, 11.03], [5.61, 5.13, 2.22], [7.45, 1.28, 0.45], [11.45, 4.49, 7.46], [2.64, 8.16, 5.02], [3.9, 3.19, 3.47], [8.73, 11.12, 5.82], [7.41, 5.37, 9.14], [1.3, 1.01, 8.44], [10.23, 9.01, 5.7], [0.17, 9.21, 0.41], [9.11, 0.8, 9.75], [6.12, 3.51, 10.9], [8.95, 3.2, 10.68], [6.78, 4.75, 4.87], [3.08, 1.9, 10.38], [0.02, 7.17, 7.62], [2.69, 8.2, 10.76], [10.1, 5.35, 9.65], [6.56, 2.65, 3.26], [0.62, 9.37, 9.24]], "Te": [[5.06, 3.27, 1.99], [6.89, 5.53, 7.29], [8.69, 1.35, 7.01], [6.13, 5.35, 10.57], [10.79, 10.12, 4.25], [8.89, 1.5, 2.13], [3.55, 7.46, 0.71], [8.36, 8.77, 10.2], [6.28, 2.88, 5.16], [1.27, 5.8, 8.03], [6.09, 10.4, 0.53], [1.09, 8.91, 7.44], [11.18, 7.61, 1.5], [2.41, 0.6, 6.95], [10.63, 0.22, 10.72], [11.11, 5.44, 4.28], [2.71, 4.27, 4.98], [1.76, 4.3, 0.77], [7.58, 2.02, 10.3], [4.16, 7.29, 5.79], [5.45, 10.69, 3.86], [8.36, 9.43, 6.6], [4.34, 3.27, 8.25], [0.01, 1.83, 4.84], [5.42, 9.43, 8.16], [9.63, 4.87, 11.49]]}}, "density": {"method": "The volume that VASP's r²SCAN+rVV10 gave after the learned potential's quench.", "known_error": "It was 4% from the measured density (root mean square) in 45 oxide glasses and dense films.", "g_per_cm3": 5.35}, "thermal_conductivity": {"method": "Calculated by the harmonic theory of Allen and Feldman, in r²SCAN+rVV10 without spin, by our plane-wave PAW DFT code. That relaxed the cell's atoms again at its volume, to 0.003 eV/Å, and found its force constants by perturbation theory, at 500 eV and Γ. They were interpolated to 4×4×4 wavevectors, with the long-ranged forces of the Born charges. A mode's diffusivity sums its couplings to the others by the heat flux, and we gave that sum's delta function a Gaussian's standard deviation of 0.92 meV, which is four spacings of the lower half of the modes. The modes have Bose–Einstein statistics, and the structure is frozen at every temperature. Anharmonicity, the long free paths of sound waves, any electrons' heat and a film's interfaces are left out.", "known_error": "It usually reads low, and it failed its check on films. For about 55 bulk oxide glasses at room temperature, it gave a median 0.8 of the measured value, and 0.65 to 1.1 for eight in ten. About a quarter of those were measured as diffusivities, which we multiplied by our own heat capacities. For 19 oxide and nitride films the median was 0.8 too, but that range was 0.5 to 1.6, and it predicted the changes between one laboratory's films no better than assuming none. In–Zn and In–Ga–Zn oxides read 0.45 to 0.75, and no oxide of Hf or Zr could be checked. Other temperatures are nearly unchecked, and the cold values can be much lower still, as Si₃N₄'s was at 100 K.", "at_300_k_w_per_m_k": 0.495, "along_x_y_and_z_at_300_k_w_per_m_k": [0.501, 0.511, 0.474], "by_temperature_w_per_m_k": {"100 K": 0.292, "150 K": 0.374, "200 K": 0.428, "250 K": 0.467, "300 K": 0.495, "400 K": 0.532, "500 K": 0.553, "600 K": 0.566}}, "dielectric_response": {"method": "Perturbation theory in r²SCAN+rVV10 by our DFT code, on a shifted 2×2×2 mesh, with the ions' part from the harmonic modes at Γ. One soft mode can dominate that part in a cell.", "known_error": "These weren't themselves checked against measurements. In 356 oxide cells both constants were a median 2% above those of a method in VASP, whose static constant erred by about 25% against measured oxides. That one was 1.6 to 1.8 times too high for five of nine films with much La or Zr, and only 0.4 to 0.6 of the four highest measured constants, those of Nb₂O₅, SrTa₂O₆, LaLuO₃ and a bismuth borate.", "electronic_dielectric_constant": 4.27, "static_dielectric_constant": 22.3, "mean_born_charges_e": {"Ge": 3.85, "O": -2.11, "Te": 4.34}}, "run_times": ["r²SCAN+rVV10 relaxation, perturbation theory with a field and Allen–Feldman sums in our DFT code (102 atoms): 795 s on 16 vCPUs (AMD EPYC)."]}